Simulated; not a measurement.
{"property": "formation energy and charge levels of a defect in a 2D semiconductor or insulator", "host": "monolayer HfS₂ (1T)", "formula": "HfS2", "defect": "Sc on a site of Hf", "symbol": "Sc_Hf", "series": ["Atoms on a site of Hf, in monolayer HfS₂, with what is put in changing", "Monolayers with Sc on the site of a cation, with the host changing"], "method": "Plane-wave PAW DFT in our DFT code, on a free-standing monolayer that repeats only in its plane, with no symmetry and no vibrations. r²SCAN+rVV10 made 56 rough relaxations in a cell of 36 sites at one k-point, from different sites, remade bonds, random moves and net spins, and from the lowest neutral shapes among 120 relaxations in the learned potential PET-MAD and in another. r²SCAN+rVV10 relaxed the lowest few at each charge in the main cell of 108 sites at Γ, and HSE06, which has no dispersion here, relaxed the lowest few of those, and each charge's shape at the next. r²SCAN+rVV10 also tried HSE06's lowest. rev-vdW-DF2 relaxed only r²SCAN+rVV10's lowest, or failing that HSE06's. Each of these three functionals has its own lattice, which is held. Forces were brought under 0.025 eV/Å. The charges from −2 to +2 were tried. The screened hybrid is a single point on HSE06's structure. It is r²SCAN with a share of exact exchange that follows the sheet's calculated screening, from 10% at short range to 100% at long range. Spin–orbit coupling is only in the values that name it, which are single points with any moment along the normal. Each listed charge's lowest state in the main cell was tested by our DFT code's search for lower electronic states. A charged cell is corrected to a lone defect by our own form of the dielectric-slab correction (after Komsa and others, Phys. Rev. X 4, 031044), with r²SCAN+rVV10's static polarisabilities and the far atoms' potentials. The large cell has 192 sites.", "lab_check_and_known_error": "This kind missed its lab check for levels, sites and ionisation energies, and passed it for the type of doping. The levels were measured by tunnelling in Mo and W dichalcogenides on substrates, while these sheets are free, and are themselves uncertain by 0.1 to 0.35 eV. With spin–orbit shifts added, HSE06's one-electron levels missed 21 measured depths by 0.30 eV on average (14% of the gap, against a mark of 10%), mostly by being shallower, and ordered 87% of clearly different pairs rightly. Its charge transition levels missed 12 by 0.29 eV (15%), the screened hybrid's by 0.27 (14%), and both ordered only 55% rightly. HSE06 had the measured type of doping in 24 of 26 cases, and the site, shape or spin in 10 of 14, some of them measured on thicker crystals, and two hosts' ionisation energies missed by 3% on average. Before doubtful measurements were set aside those were 25 of 29, 10 of 15 and, for three hosts, 6%. No formation energy was checked against a measurement. In r²SCAN+rVV10, and mostly in Mo and W dichalcogenides, a cell about twice as large moved formation energies and levels by 0.02 eV on average (under 1% of the mean energy or gap), though a shallow carrier's can move by 0.2. In that functional VASP repeated 49 formation energies to 0.02 eV on average (0.7% of their mean size), and 99 levels to under 0.01 eV (0.3% of the gap). In 59 cases from across this kind, a search with three times the starts found an HSE06 state that was over 0.1 eV lower (4% of a typical gap) at 10 of 195 charges, by up to 0.85 eV, though at none in a Mo or W dichalcogenide.", "definitions": "A defect counts as named while its guests stay near their sites and no other atom leaves its own by most of a bond. Other defects of the same atoms, such as swaps, weren't searched in full. Charge transition levels are thermodynamic, between the lowest shapes and spins found at each charge, and include the weakly screened energy of charging a sheet in vacuum. Of the band gaps, only the screened hybrid's and G₀W₀'s have that energy too, so a level just beyond another method's edge (a negative depth) can be inside a free sheet's gap. The screened hybrid's depths can be a few tenths of an eV too large, as its gap is mostly wider than G₀W₀'s and lacks spin–orbit coupling. A substrate or a dielectric would narrow the gap, and make donors and acceptors shallower. A carrier spreads over the cell if its mean weight on the outer half of the atoms is over 60% of that on all. A charge that is only such a carrier isn't counted, and a method that doesn't hold a charge has no value for its levels. A defect that is positive at mid-gap acts as a donor, and one that is negative as an acceptor, while a neutral one may still be a deep trap. There two charges are given where a level lies within 0.1 eV, and a neutral defect's spread carrier counts as given up. The screening length is 2π times the in-plane polarisability. One-electron levels are Kohn–Sham eigenvalues above that method's valence band, aligned by the far atoms with no charge correction. They're among the ten bands on either side of the last filled one, less those that spread over the cell. Without spin or spin–orbit coupling each holds two electrons. HSE06's solid reservoirs have r²SCAN+rVV10's cells, which are scaled to its own minimum unless they hold layers, chains or molecules. In a limit that is rich in one of the host's elements, the monolayer sets the other's, and no further compound is considered. A method in which the monolayer is unstable against its elements has no such limits. Heights count from the bent sheet, and nearest atoms are in Å from the defect's middle, with z along the normal. Moments are Hirshfeld's. A small v is a vacancy.", "notes": ["At the charge +2, r²SCAN+rVV10 didn't hold a further hole at the defect.", "At the charge -2, r²SCAN+rVV10 didn't hold a further electron at the defect."], "host_values": {"lattice_constants_Å": {"HSE06": [3.649], "r²SCAN+rVV10": [3.633], "rev-vdW-DF2": [3.629]}, "bonds_in_HSE06_Å": {"Hf–S": [2.55]}, "band_gap_eV": {"HSE06": 2.18, "screened hybrid": 3.05, "r²SCAN+rVV10": 1.63, "rev-vdW-DF2": 1.22, "r²SCAN+rVV10 with spin–orbit coupling": 1.56, "G₀W₀ from r²SCAN, on HSE06's structure": 3.04}, "valence_band_from_the_vacuum_eV": {"HSE06": -7.06, "screened hybrid": -7.5, "r²SCAN+rVV10": -6.71, "rev-vdW-DF2": -6.52, "r²SCAN+rVV10 with spin–orbit coupling": -6.64}, "static_screening_length_in_r²SCAN+rVV10_Å": 101.8, "carriers_trapped_by_the_perfect_sheet": {"about": "In the same cells and methods, the sheet with no defect was searched for a pair of holes or of electrons that traps itself, from joined atoms and broken bonds, and in HSE06 for a single carrier, from a few distortions. A positive depth means that they are lower trapped than in the band, and a negative one that the state is metastable. No barrier to trapping was calculated, and none of this was checked against a measurement.", "states": [{"carriers": "two holes", "structure_in_HSE06": "Of the host's atoms, these have drawn together: S–S from 3.65 to 2.09 Å. Of the host's atoms, these have drawn apart: Hf–S from 2.55 to 3.66 Å (×2). The sheet bends by 0.2 Å across the cell.", "transition": "(+2/0)", "above_the_valence_band_eV": {"HSE06": -0.27, "screened hybrid": 0.06, "r²SCAN+rVV10": -0.7}}]}, "formation_energy_eV_per_formula_unit": {"HSE06": -5.32, "r²SCAN+rVV10": -5.21, "rev-vdW-DF2": -4.72}}, "formation_energy_when_neutral_eV": {"caution": "Some of these results are doubtful; see the notes after them.", "from hcp Sc and hcp Hf": {"HSE06": 1.04, "r²SCAN+rVV10": 0.7, "rev-vdW-DF2": 0.45, "r²SCAN+rVV10 in the large cell": 0.73}, "on the two limits": "They are lower bounds, since a guest's own compounds with the host's elements may form first, which can raise them by several eV.", "Hf-rich, with Sc from hcp Sc": {"HSE06": 1.04, "r²SCAN+rVV10": 0.7, "rev-vdW-DF2": 0.45}, "S-rich, with Sc from hcp Sc": {"HSE06": -4.27, "r²SCAN+rVV10": -4.51, "rev-vdW-DF2": -4.26}, "notes_on_the_results": {"caution": ["A carrier spreads over the cell, so this value depends on the cell's size. In r²SCAN+rVV10 it moves by +0.21 eV from Γ to the zone's boundary."]}}, "charge_with_the_Fermi_level_at_mid_gap": {"HSE06": "-1", "screened hybrid": "-1", "r²SCAN+rVV10": "-1", "rev-vdW-DF2": "-1"}, "charges_stable_within_the_gap": {"HSE06": [1, 0, -1], "screened hybrid": [1, 0, -1]}, "charge_transition_levels": [{"transition": "(+1/0)", "caution": "Some of these results are doubtful; see the notes after them.", "from_the_vacuum_eV": {"HSE06": -6.89, "screened hybrid": -7.09, "r²SCAN+rVV10": -7.37, "rev-vdW-DF2": -7.37, "r²SCAN+rVV10 with spin–orbit coupling": -7.42, "r²SCAN+rVV10 in the large cell": -7.38}, "above_the_valence_band_eV": {"HSE06": 0.16, "screened hybrid": 0.41, "r²SCAN+rVV10": -0.66, "rev-vdW-DF2": -0.85, "r²SCAN+rVV10 with spin–orbit coupling": -0.78, "r²SCAN+rVV10 in the large cell": -0.67}, "below_the_conduction_band_eV": {"HSE06": 2.02, "screened hybrid": 2.65, "r²SCAN+rVV10": 2.28, "rev-vdW-DF2": 2.07, "r²SCAN+rVV10 with spin–orbit coupling": 2.35, "r²SCAN+rVV10 in the large cell": 2.29}, "notes_on_the_results": {"caution": ["A carrier spreads over the cell at one of the two charges, so this value depends on the cell's size. In r²SCAN+rVV10 it moves by +0.12 eV from Γ to the zone's boundary."]}}, {"transition": "(0/-1)", "caution": "Some of these results are doubtful; see the notes after them.", "from_the_vacuum_eV": {"HSE06": -6.8, "screened hybrid": -6.82, "r²SCAN+rVV10": -6.49, "rev-vdW-DF2": -6.3, "r²SCAN+rVV10 with spin–orbit coupling": -6.42, "r²SCAN+rVV10 in the large cell": -6.51}, "above_the_valence_band_eV": {"HSE06": 0.26, "screened hybrid": 0.67, "r²SCAN+rVV10": 0.22, "rev-vdW-DF2": 0.22, "r²SCAN+rVV10 with spin–orbit coupling": 0.22, "r²SCAN+rVV10 in the large cell": 0.2}, "below_the_conduction_band_eV": {"HSE06": 1.92, "screened hybrid": 2.38, "r²SCAN+rVV10": 1.4, "rev-vdW-DF2": 1.0, "r²SCAN+rVV10 with spin–orbit coupling": 1.35, "r²SCAN+rVV10 in the large cell": 1.43}, "notes_on_the_results": {"caution": ["A carrier spreads over the cell, so this is a shallow, band-like level whose depth is mostly set by the cell's size, above all in the screened hybrid. In r²SCAN+rVV10 it moves by -0.19 eV from Γ to the zone's boundary."]}}], "agreement_of_the_methods": "HSE06, r²SCAN+rVV10 and rev-vdW-DF2 agree on the sign of the formation energy from the elements, and span 0.59 eV, or 57% of the largest. HSE06, screened hybrid, r²SCAN+rVV10 and rev-vdW-DF2 agree on its charge at mid-gap. From the vacuum, the 4 functionals' (+1/0) levels span 0.48 eV, or 22% of HSE06's gap. From the vacuum, the 4 functionals' (0/-1) levels span 0.52 eV, or 24% of HSE06's gap.", "states": [{"charge": 1, "method": "HSE06", "net_spin_μB": 0, "structure": "One Sc lies 0.30 Å along the normal from a site of Hf, with 6 S at 2.51 (×2), 2.58 (×3) and 2.61 Å and 6 Hf at 3.63 (×2), 3.74 (×2) and 3.85 (×2) Å. Of the host's atoms, these have drawn together: S–S from 3.65 to 2.09 Å. Of the host's atoms, these have drawn apart: Hf–S from 2.55 to 3.65 Å (×2). The sheet bends by 0.2 Å across the cell.", "Bader_charges_e": ["Sc +1.88"], "one_electron_levels_in_the_gap_eV": {"HSE06": [], "r²SCAN+rVV10 with spin–orbit coupling": []}, "charge_correction_eV": 0.47, "nearest_atoms": ["Sc 0.00 0.00 0.48", "S 1.65 0.26 -1.49", "S 0.60 -1.55 -1.49", "S -1.77 1.02 -1.14", "S 0.06 2.21 1.67", "S -1.88 -1.15 1.67", "S 1.98 -1.15 1.67", "Hf -1.81 3.13 0.19", "Hf -3.61 0.00 0.19", "Hf 1.98 -3.16 0.16", "Hf 3.72 -0.13 0.16", "Hf 1.80 3.41 0.36", "Hf -2.05 -3.26 0.36"], "next_states_found": [{"higher_by_eV": {"HSE06": 0.07}, "net_spin_μB": 0, "structure": "One Sc lies 0.12 Å sideways from a site of Hf, with 6 S at 2.54 (×2), 2.56 (×2), 2.60 and 2.73 Å and 6 Hf at 3.50, 3.57, 3.59, 3.66, 3.73 and 4.00 Å. Of the host's atoms, these have drawn together: S–S from 3.65 to 2.09 Å. Of the host's atoms, these have drawn apart: Hf–S from 2.55 to 3.59 Å and Hf–S from 2.55 to 3.72 Å. The sheet bends by 0.2 Å across the cell."}]}, {"charge": 0, "method": "HSE06", "net_spin_μB": 1, "structure": "One Sc lies on a site of Hf, with 6 S at 2.58 Å and 6 Hf at 3.61 Å.", "Bader_charges_e": ["Sc +1.91"], "holes_spread_over_the_cell": 1, "one_electron_levels_in_the_gap_eV": {"HSE06": [], "r²SCAN+rVV10 with spin–orbit coupling": []}, "nearest_atoms": ["Sc 0.00 0.00 0.00", "S 1.86 1.07 -1.43", "S -1.86 1.07 -1.43", "S -1.86 -1.07 1.44", "S 1.86 -1.07 1.44", "S 0.00 -2.15 -1.43", "S 0.00 2.15 1.44", "Hf 3.61 0.00 0.00", "Hf 1.81 3.13 0.00", "Hf -3.61 0.00 0.00", "Hf -1.81 3.13 0.00", "Hf 1.81 -3.13 0.01", "Hf -1.81 -3.13 0.01"], "next_states_found": [{"higher_by_eV": {"HSE06": 1.78}, "net_spin_μB": 1, "structure": "One Sc lies 0.29 Å along the normal from a site of Hf, with 6 S at 2.51 (×2), 2.58 (×3) and 2.60 Å and 6 Hf at 3.63 (×2), 3.75 (×2) and 3.86 (×2) Å. Of the host's atoms, these have drawn together: S–S from 3.65 to 2.09 Å. Of the host's atoms, these have drawn apart: Hf–S from 2.55 to 3.66 Å (×2). The sheet bends by 0.2 Å across the cell."}]}, {"charge": -1, "method": "HSE06", "net_spin_μB": 0, "structure": "One Sc lies on a site of Hf, with 6 S at 2.58 Å and 6 Hf at 3.61 Å.", "Bader_charges_e": ["Sc +1.91"], "one_electron_levels_in_the_gap_eV": {"HSE06": [], "r²SCAN+rVV10 with spin–orbit coupling": []}, "charge_correction_eV": 0.48, "nearest_atoms": ["Sc 0.00 0.00 0.00", "S 0.00 2.14 1.44", "S 0.00 -2.14 -1.44", "S -1.86 1.07 -1.44", "S 1.86 1.07 -1.44", "S 1.86 -1.07 1.44", "S -1.86 -1.07 1.44", "Hf -1.81 3.13 0.00", "Hf 1.80 -3.12 0.00", "Hf 1.80 3.13 0.00", "Hf -1.81 -3.12 0.00", "Hf 3.61 0.00 0.00", "Hf -3.61 0.00 0.00"]}], "run_times": ["r²SCAN+rVV10 single point in our DFT code (36 atoms): 14 s on 4 vCPUs (AMD EPYC).", "r²SCAN+rVV10 rough relaxations of the search, up to eight in turn, in our DFT code, 14 runs (36 atoms): 42 to 784 s each on 4 vCPUs (AMD EPYC 9755).", "relaxations with a learned potential, and not DFT (36 atoms): 4 s on one shared H100.", "relaxations with the learned potential PET-MAD, and not DFT (36 atoms): 50 s on 16 vCPUs (Intel Xeon).", "r²SCAN+rVV10 single point in our DFT code, 5 runs (108 atoms): 43 to 193 s each on 16 vCPUs (AMD EPYC, AMD EPYC 9755, Intel Xeon 6975P-C, Intel Xeon Platinum 8488C).", "r²SCAN+rVV10 relaxation in our DFT code, 8 runs (108 atoms): 104 to 354 s each on 16 vCPUs (AMD EPYC 9755, Intel Xeon 6975P-C, Intel Xeon Platinum 8488C).", "HSE06 single point in our DFT code (108 atoms): 17 s on one H200.", "HSE06 relaxation in our DFT code, 7 runs (108 atoms): 15 to 28 s each on one H100.", "HSE06 search for a lower electronic state in our DFT code, 4 runs (108 atoms): 45 to 65 s each on one H100.", "r²SCAN+rVV10 search for a lower electronic state in our DFT code, 4 runs (108 atoms): 315 to 615 s each on 16 vCPUs (AMD EPYC 9755, Intel Xeon Platinum 8259CL).", "screened hybrid single point in our DFT code (108 atoms): 38 s on one H200.", "screened hybrid single point with a search for a lower electronic state in our DFT code, 3 runs (108 atoms): 44 to 148 s each on one H100.", "rev-vdW-DF2 single point in our DFT code (108 atoms): 30 s on 16 vCPUs (AMD EPYC).", "rev-vdW-DF2 relaxation with a search for a lower electronic state in our DFT code, 3 runs (108 atoms): 74 to 219 s each on 16 vCPUs (AMD EPYC 9755, Intel Xeon 6975P-C).", "r²SCAN+rVV10 spin–orbit single point in our DFT code (108 atoms): 22 s on one H100.", "r²SCAN+rVV10 spin–orbit single point with a search for a lower electronic state in our DFT code, 3 runs (108 atoms): 22 to 38 s each on one H100.", "r²SCAN+rVV10 single point in our DFT code (192 atoms): 13 s on one H200.", "r²SCAN+rVV10 relaxation in our DFT code, 3 runs (192 atoms): 20 to 33 s each on one H100."]}